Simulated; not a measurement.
{"formula": "NaGeH", "space_group": "P2_1/m", "property": "refractive index and optical absorption", "method": {"name": "r²SCAN by independent particles, moved to HSE06's gap, without excitons, local fields, phonons or spin–orbit coupling", "program": "dft", "known_error": "In our tests on 54 crystals with direct gaps over 1.2 eV, it missed the refractive index measured below the gap by 3% on average, while Abbe numbers were about a quarter too high, and absorption near the edge was often only half the measured."}, "notes": ["Coordinates of k are in the reciprocal axes of the conventional cell."], "caution": "Some of these results are doubtful; see the notes after them.", "values": {"refractive_index_at_long_wavelengths": 3.03, "electronic_permittivity": 9.41, "refractive_index_at_589_nm": 3.39, "refractive_index_at_589_nm_by_polarisation": {"at 8° from a": 2.63, "nearly perpendicular to the ab plane": 3.05, "along b": 4.49}, "birefringence_at_long_wavelengths": 1.065, "birefringence_at_589_nm": 1.861, "abbe_number": null, "onset_of_direct_absorption_at_1_per_μm_eV": 0.63, "onset_above_band_gap_eV": 0.08, "onset_of_direct_absorption_at_10_per_μm_eV": 1.9, "direct_absorption_at_589_nm_per_μm": 13, "efficiency_of_an_ideal_solar_cell_0.5_μm_thick_by_direct_absorption_percent": 15.9}, "structure": {"cell": {"a": 4.733, "b": 3.995, "c": 6.049, "beta": 113.08}, "sites": [["Na", "2e", 0.1108, 0.25, 0.2981], ["Ge", "2e", 0.4448, 0.25, 0.8545], ["H", "2e", 0.7898, 0.25, 0.8637]], "relaxed_in": "r²SCAN", "starting_structure": "a calculated one from the Alexandria database"}, "ground_state": {"method": "r²SCAN", "program": "dft", "energy_above_hull_meV_per_atom": 20, "magnetic_order": "none"}, "notes_on_the_results": {"notes": ["Every transition is moved up by 0.14 eV, which makes the least direct gap 0.63 eV, as in HSE06. The band gap in HSE06 is 0.56 eV, and without phonons nothing is absorbed between the two.", "The transition across r²SCAN's least direct gap, at a point near k = (0.12, 0, −0.53), is allowed: its Kane energy 2|p|²/m is 2.11 eV, as a mean over polarisations.", "Some polarisation reaches 1 per μm at 0.63 eV, and at 1.81 eV all of them do, a spread of 1.18 eV. The first polarisation lies nearly perpendicular to the ab plane and the last at 12° from a, 87° apart.", "Up to 8 eV, the mean ε₂, smoothed by 0.1 eV, has peaks of 2.0 at 0.8 eV, 15 at 2.7 eV and 9.4 at 5.3 eV.", "Light of 589 nm lies above the direct gap, so the index there is the real part of a complex one, which we haven't tested and which can change fast with the wavelength. The mean index rises by 0.8041 from 656 to 486 nm, for an Abbe number of 3.0, which doesn't count, since the crystal absorbs at or near those wavelengths.", "The mean indices, the absorption, its onsets and the efficiency are from n and k averaged over the three principal polarisations, whose permittivities are the eigenvalues of the complex tensor. The electronic permittivity is the mean of those eigenvalues in the static limit, and so needn't be the mean index squared. At 589 nm the three polarisations have indices of 2.65, 3.04 and 4.49, and coefficients 4πk/λ of 2.5, 10 and 28 per μm. The principal polarisations aren't all linear here, so their indices differ from those of linear ones, which give the birefringence. The onsets that are given for single polarisations are for linear ones, which needn't be these. Where the polarisations differ much, a real film or powder can be far from their mean, depending on its grains' size and orientation.", "Sunlight (AM1.5G) offers 64.5 mA/cm² above the band gap of 0.56 eV, of which a film 500 nm thick on a mirror, with no reflection at its front, absorbs 59.4 by direct transitions. With only the radiative loss of a perfect absorber with that gap, a film's efficiency would be 15.9%.", "The onsets share the error of HSE06's gap. In our tests on 27 semiconductors to which it gave under 1 eV, HSE06 missed the measured gap by 0.2 eV on average.", "The remaining notes are on the crystal's structure and ground state.", "In r²SCAN, a gap as narrow as this crystal's is often half the real one, or less."]}, "run_times": {"this_property": ["HSE06 single point with band energies (6 atoms, 150 k-points, bands at 5 k-points): 17 s on 16 vCPUs (Intel Xeon).", "r²SCAN single point with independent-particle optics (6 atoms, 288 k-points, 144-point k-mesh for the optics, 46 bands, k·p interpolation between the k-points): 33 s on 4 vCPUs (Intel Xeon).", "r²SCAN single point with independent-particle optics (6 atoms, 288 k-points, 1 k-point for the optics, 8 empty bands): 14 s on 4 vCPUs (Intel Xeon).", "Together these used 7.7 vCPU-minutes."]}}